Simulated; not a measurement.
{"formula": "PdAu4Zn", "space_group": "C2/m", "property": "relaxed structure and formation energy", "method": {"name": "r²SCAN", "program": "dft", "known_error": "On alloys and other crystals with few anions or none in our tests, it missed measured formation enthalpies by 0.05 eV per atom and volumes by 1.5% on average. Its competing phases and elements may have used any of our builds. Put on one zero, their energies agreed within 0.13 meV per atom in nine of ten, but about one magnetic run in fifty ended in another state."}, "notes": ["A learned potential took the relaxation's first steps, and DFT finished it. No distortion of lower symmetry was looked for, except any that an order of spins or orbitals brings, so the crystal may be unstable against one.", "The values with spin–orbit coupling rest on a further run, with no atom moved. All the others leave it out.", "The hull is built from a list of measured and predicted phases of these elements, in the same method. Most of those were relaxed by a learned potential and then loosely by DFT, which in a few left the potential's cell as it was.", "In our tests the cohesive energies of 22 transition metals missed by 0.4 eV per atom on average, and a compound carries its elements' errors in proportion.", "The states at the Fermi level are averaged over about 0.1 eV.", "A label such as Au1 counts that element's sites, in the structure's order.", "The formation energy is relative to fcc Pd (ferromagnetic in r²SCAN, unlike the real metal; the moments lower that metal by about 10 meV per Pd atom), fcc Au and hcp Zn.", "Our list of phases has no other structure of this formula, so none was compared."], "values": {"formation_energy_eV_per_atom": -0.155, "energy_above_hull_meV_per_atom": 53, "cohesive_energy_eV_per_atom": 3.37, "band_gap_eV": 0.0, "states_at_fermi_level_per_eV_per_atom": 0.31, "unenhanced_sommerfeld_coefficient_mJ_per_K2_per_mol_of_atoms": 0.74, "density_g_per_cm3": 16.12, "volume_Å3_per_atom": 16.48, "magnetic_order": "none", "formation_energy_with_spin_orbit_eV_per_atom": -0.16, "band_gap_with_spin_orbit_eV": 0.0, "states_at_fermi_level_with_spin_orbit_per_eV_per_atom": 0.32, "dimensions_of_bonding": 3, "is_polar": false, "nearest_neighbours_Å": {"Au–Zn": 2.8, "Pd–Au": 2.8}, "neighbours": {"Pd": "10 Au (4 at 2.80, 4 at 2.83 and 2 at 3.00 Å) and 2 Zn at 2.86 Å [cuboctahedron]", "Au1": "2 Zn at 2.80 Å, 3 Pd (2 at 2.83 and 1 at 3.00 Å) and 7 Au (4 at 2.86, 1 at 2.87 and 2 at 2.89 Å) [cuboctahedron]", "Au2": "2 Pd at 2.80 Å, 3 Zn (2 at 2.83 and 1 at 2.99 Å) and 7 Au (4 at 2.86, 1 at 2.88 and 2 at 2.89 Å) [cuboctahedron]", "Zn": "10 Au (4 at 2.80, 4 at 2.83 and 2 at 2.99 Å) and 2 Pd at 2.86 Å [cuboctahedron]"}, "lowest_mixture_of_other_formulas": [{"formula": "PdAu2Zn", "space_group": "P4/mmm", "share_of_atoms": 0.667, "formation_energy_eV_per_atom": -0.312, "structure_is_from": "Alexandria"}, {"formula": "Au", "share_of_atoms": 0.333}], "energy_above_that_mixture_meV_per_atom": 53}, "structure": {"cell": {"a": 4.87, "b": 8.864, "c": 4.807, "beta": 107.65}, "sites": [["Pd", "2a", 0, 0, 0], ["Au", "4g", 0, 0.3382, 0], ["Au", "4h", 0, 0.1626, 0.5], ["Zn", "2d", 0, 0.5, 0.5]], "relaxed_in": "r²SCAN", "before_relaxation": {"source": "a calculated one from the Alexandria database", "space_group": "C2/m", "cell": {"a": 5.005, "b": 8.813, "c": 4.913, "beta": 109.51}, "sites": [["Pd", "2a", 0, 0, 0], ["Au", "4g", 0, 0.3372, 0], ["Au", "4h", 0, 0.1638, 0.5], ["Zn", "2d", 0, 0.5, 0.5]]}}, "notes_on_the_results": {"notes": ["No lower state came from starting with parallel or opposed spins."]}, "run_times": {"relaxation_and_ground_state": ["The learned potential PET-MAD, first guess at the structure, which DFT may not use (6 atoms): 13 s on 4 vCPUs (Intel Xeon).", "r²SCAN single point, 7 runs (6 atoms): from 6 s (96 k-points, spin-polarised) to 22 s (10×10×10 k-mesh) on 4 vCPUs, summing to 83 s.", "r²SCAN single point, 4 runs (12 atoms, spin-polarised, light settings): from 7 s to 15 s (both of those: 160 k-points) on 16 vCPUs, summing to 44 s.", "r²SCAN relaxation, 2 runs (6 atoms): 15 s (448 k-points, 7 steps) and 44 s (10×10×10 k-mesh, 11 steps) on 16 vCPUs (Intel Xeon).", "r²SCAN single point with band energies (6 atoms, 8×8×8 k-mesh, bands at 654 k-points): 10 s on 16 vCPUs (Intel Xeon).", "r²SCAN single point with density of states (6 atoms, 192 k-points, 1,536-point k-mesh for the density of states): 7 s on 16 vCPUs (AMD EPYC).", "r²SCAN+SOC single point with density of states (6 atoms, 192 k-points, 1,536-point k-mesh for the density of states): 21 s on 16 vCPUs (AMD EPYC).", "Together these used 44 vCPU-minutes."]}}